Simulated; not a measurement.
{"formula": "Zn3BeTe4", "space_group": "I-42m", "property": "point defect", "of": {"defect": "interstitial H"}, "method": {"name": "DD-RSH-CAM supercell at one k-point, with the atoms held where r²SCAN+rVV10 left them after a search in PBEsol, and corrected for its size", "program": "VASP 6.6.1, with our DFT code for the band gap and the permittivities, and pydefect 0.10.1 for the correction", "known_error": "Hydrogen's levels were 0.13 eV from measured ones on average in eight semiconductors."}, "notes": ["Charges from +1 to −1 were calculated, in a supercell of 48 atoms whose images lie 11.2 Å apart. There, at one mean-value k-point, away from Γ, VASP relaxed ten defect structures with PBEsol, and then, with r²SCAN+rVV10, the best at each charge that the defect held. A relaxation stops, often at its first step in the second functional, once it is predicted to gain under 4 meV more in the first or 8 meV in the second, and that gain is counted. One that runs out of steps may have up to 50 meV left. The size correction (after Kumagai and Oba) uses a static permittivity of 9.8 to 9.9 by axis.", "Only its likeliest places were calculated, so a lower one may have been missed. Only the nearest neighbours are listed, so longer bonds may be left out.", "The remaining notes are on the crystal's structure and ground state.", "The gap in r²SCAN+rVV10 is typically 20 to 30% too narrow, by our tests.", "With spin–orbit coupling a gap in r²SCAN+rVV10 is usually too narrow, so it needn't be nearer the real one than the gap without."], "structure": {"cell": {"a": 5.972, "c": 11.918}, "sites": [["Zn", "2a", 0, 0, 0], ["Zn", "4d", 0, 0.5, 0.25], ["Be", "2b", 0, 0, 0.5], ["Te", "8i", 0.2368, 0.2368, 0.3802]], "relaxed_in": "r²SCAN+rVV10", "starting_structure": "a calculated one from the Alexandria database"}, "values": {"host_band_gap_eV": 3.15, "stable_charges": [1, -1], "transition_levels": [{"charges": "+1/-1", "above_valence_band_eV": 1.05, "below_conduction_band_eV": 2.1}]}, "ground_state": {"method": "r²SCAN+rVV10", "program": "our DFT code", "energy_above_hull_meV_per_atom": 6, "magnetic_order": "none"}, "notes_on_the_results": {"notes": ["VASP then ran DD-RSH-CAM on three of the defect's structures and on the perfect cell, with the atoms held. Those are the states that were stable in r²SCAN or might become so, and the hybrid hasn't tested any other charge. The valence-band top is the perfect cell's highest level, moved by r²SCAN's step from its k-point to the true top, and the gap of 3.1 eV is DD-RSH-CAM's by our DFT code. These values leave out spin–orbit coupling, which narrows the ground state's gap by 0.27 eV. DD-RSH-CAM's share of exact exchange falls from 100% at short range to 13% at long range, which is the inverse of the crystal's electronic permittivity, and is half way between at 0.4 Å.", "As the Fermi level rises through the gap, the defect's charge goes from +1 to −1. (+1/−1) lies 1.05 eV above the valence-band top and 2.10 eV below the conduction-band bottom. It takes more than one electron at once (negative U), and there the charge 0 lies 0.79 eV higher.", "Counting from the valence-band top, the study from r²SCAN+rVV10's energies, in HSE06's gap of 2.8 eV, has (+1/−1) at 0.84 eV. That puts (+1/−1) 1.94 eV below HSE06's conduction-band bottom.", "At a charge of +1, it has 1 Te at 1.70 Å and 1 Zn at 1.95 Å. At a charge of −1, it has 1 Be at 1.36 Å, and one Be atom has moved 1.2 Å towards it."]}, "run_times": {"this_property": ["Our DFT code, r²SCAN DFPT permittivity and Born charges with their ground state (8 atoms, 75 k-points, 7×7×7 k-mesh for the density and further k-points of its own for the field's response): 2.1 min on 4 vCPUs (AMD EPYC).", "Our DFT code, RPA@r²SCAN dielectric matrix at one q-point with its ground state (8 atoms, 4 k-points, 886 empty bands, 150 eV screening cutoff): 19 s on 16 vCPUs (AMD EPYC).", "Our DFT code, DD-RSH-CAM single point (8 atoms, 75 k-points): 43 s on 16 vCPUs (AMD EPYC).", "Our DFT code, DD-RSH-CAM's screened stand-in single point with band energies (8 atoms, 75 k-points, bands at 4 k-points): 1.8 min on 16 vCPUs (AMD EPYC).", "Our DFT code, r²SCAN single point, 2 runs (8 atoms): 8 s (200 k-points) and 13 s (75 k-points) on 4 vCPUs.", "Our DFT code, r²SCAN single point with band energies, 2 runs (8 atoms, 75 k-points): 8 s (bands at 25 k-points) and 21 s (bands at 49 k-points) on 4 vCPUs.", "Our DFT code, HSE06 single point with band energies (8 atoms, 75 k-points, bands at 4 k-points): 79 s on 16 vCPUs (AMD EPYC).", "Our DFT code, r²SCAN single point with band energies (8 atoms, 5×5×5 k-mesh, bands at 4 k-points): 10 s on 4 vCPUs (AMD EPYC).", "Our DFT code, r²SCAN DFPT Γ-point phonons, permittivity and Born charges with their ground state (8 atoms, 75 k-points, 7×7×7 k-mesh for the density and further k-points of its own for the field's response): 51 s on 16 vCPUs (AMD EPYC).", "pydefect, finite-size charge corrections, 12 runs: 2 s each on 4 vCPUs (AMD EPYC), summing to 24 s.", "Its runs, timed or not, include those on the perfect crystal, and the semilocal search for the defect's structures."]}}